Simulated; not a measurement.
{"formula": "Zr4W3", "space_group": "P6/mmm", "property": "relaxed structure and formation energy", "method": {"name": "r²SCAN", "program": "dft", "known_error": "On alloys and other crystals with few anions or none in our tests, it missed measured formation enthalpies by 0.05 eV per atom and volumes by 1.5% on average. Its competing phases and elements may have used any of our builds. Put on one zero, their energies agreed within 0.13 meV per atom in nine of ten, but about one magnetic run in fifty ended in another state."}, "notes": ["A learned potential took the relaxation's first steps, and DFT finished it. No distortion of lower symmetry was looked for, except any that an order of spins or orbitals brings, so the crystal may be unstable against one.", "The values with spin–orbit coupling rest on a further run, with no atom moved. All the others leave it out.", "The hull is built from a list of measured and predicted phases of these elements, in the same method. Most of those were relaxed by a learned potential and then loosely by DFT, which in a few left the potential's cell as it was.", "In our tests the cohesive energies of 22 transition metals missed by 0.4 eV per atom on average, and a compound carries its elements' errors in proportion.", "The states at the Fermi level are averaged over about 0.1 eV.", "A label such as Zr1 counts that element's sites, in the structure's order.", "The formation energy is relative to ω-Zr (lower in r²SCAN than its usual form) and bcc W.", "Our list of phases has no other structure of this formula, so none was compared."], "structure": {"cell": {"a": 5.308, "c": 5.65}, "sites": [["Zr", "2c", "1/3", "2/3", 0], ["Zr", "2e", 0, 0, 0.2353], ["W", "3g", 0.5, 0, 0.5]], "relaxed_in": "r²SCAN", "before_relaxation": {"source": "a calculated one from the Alexandria database", "space_group": "P6/mmm", "cell": {"a": 5.322, "c": 5.674}, "sites": [["Zr", "2c", "1/3", "2/3", 0], ["Zr", "2e", 0, 0, 0.2364], ["W", "3g", 0.5, 0, 0.5]]}}, "values": {"formation_energy_eV_per_atom": 0.027, "energy_above_hull_meV_per_atom": 114, "cohesive_energy_eV_per_atom": 6.64, "band_gap_eV": 0.0, "states_at_fermi_level_per_eV_per_atom": 0.85, "unenhanced_sommerfeld_coefficient_mJ_per_K2_per_mol_of_atoms": 1.99, "density_g_per_cm3": 11.04, "volume_Å3_per_atom": 19.7, "magnetic_order": "none", "formation_energy_with_spin_orbit_eV_per_atom": 0.036, "band_gap_with_spin_orbit_eV": 0.0, "states_at_fermi_level_with_spin_orbit_per_eV_per_atom": 0.81, "dimensions_of_bonding": 3, "is_polar": false, "nearest_neighbours_Å": {"W–W": 2.65, "Zr–Zr": 2.66}, "neighbours": {"Zr1": "9 Zr (3 at 3.06 and 6 at 3.34 Å) and 6 W at 3.21 Å", "Zr2": "8 Zr (1 at 2.66, 1 at 2.99 and 6 at 3.34 Å) and 6 W at 3.05 Å", "W": "4 W at 2.65 Å and 8 Zr (4 at 3.05 and 4 at 3.21 Å) [icosahedron]"}, "lowest_mixture_of_other_formulas": [{"formula": "ZrW2", "space_group": "Fd-3m", "share_of_atoms": 0.643, "formation_energy_eV_per_atom": -0.135, "structure_is_from": "the Materials Project"}, {"formula": "Zr", "share_of_atoms": 0.357}], "energy_above_that_mixture_meV_per_atom": 114}, "notes_on_the_results": {"notes": ["No lower state came from starting with parallel or opposed spins."]}, "run_times": {"relaxation_and_ground_state": ["The learned potential PET-MAD, first guess at the structure, which DFT may not use (7 atoms): 12 s on 4 vCPUs (AMD EPYC).", "r²SCAN single point, 15 runs: from 8 s (7 atoms, 100 k-points, spin-polarised) to 37 s (14 atoms, 196 k-points, spin-polarised, light settings) on 4 vCPUs, summing to 3.7 min.", "r²SCAN single point, 4 runs (spin-polarised, light settings): from 13 s (14 atoms, 168 k-points) to 32 s (14 atoms, 192 k-points) on 16 vCPUs (Intel Xeon), summing to 77 s.", "r²SCAN relaxation (7 atoms, 7×7×7 k-mesh, 7 steps): 17 s on 4 vCPUs (Intel Xeon).", "r²SCAN relaxation (7 atoms, 900 k-points, 4 steps): 8 s on 16 vCPUs (Intel Xeon).", "r²SCAN single point with band energies (7 atoms, 448 k-points, bands at 152 k-points): 19 s on 4 vCPUs (Intel Xeon).", "r²SCAN single point with density of states (7 atoms, 180 k-points, 1,440-point k-mesh for the density of states): 17 s on 4 vCPUs (Intel Xeon).", "r²SCAN+SOC single point with density of states (7 atoms, 180 k-points, 1,440-point k-mesh for the density of states): 14 s on 16 vCPUs (Intel Xeon).", "Together these used 46 vCPU-minutes."]}}